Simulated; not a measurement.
{"material": "amorphous SiO₂/largely crystalline HfO₂ with an oxide layer of 75% Ba and 25% Eu", "family": "dipole layers between amorphous silica and largely crystalline hafnia", "design": {"dopant": "Eu", "codopant": "Ba", "share": 75}, "added_cations_1e14_per_cm2": {"Ba": 5.44, "Eu": 1.81}, "method": "Learned potentials made this structure. NEP89 quenched the two films, and PET-MAD relaxed them, and then, with every mass set to 25 u, melted the middle of the stack at 5000 K, held it at 3200 K for 4.5 ps, cooled it to 1400 K in 9 ps and then to 100 K, and relaxed it. r²SCAN in VASP at 420 eV (PAW, Γ point, dipole correction) then relaxed it for up to 12 steps, towards 0.12 eV/Å. Atoms tagged 0 stayed where the potentials put them, and those tagged 2 moved as one body. A threshold shift is the vacuum step of a blank, which is the same stack with a layer of HfO₂, less this stack's. The learned potential is poor for open 4f shells, so it melted Y in place of Eu, and only the DFT relaxation tells the two apart. There Eu is trivalent, with its 4f electrons held in the core, so their levels are left out of the gap. Our DFT code has no PAW file of Eu, Gd or Yb with 4f in the core, so VASP calculated these cells. The undoped ones are our DFT code's.", "check_against_measurements": "This method missed its check: for six elements, differences between mean shifts were 0.32 V off, where 0.25 was allowed and predicting no change gives 0.44. That supports a large change's direction, and not its size. The other quantities are unchecked. No measured shift was compared for Ba. No measured shift was compared for Eu.", "limits": "There is no silicon channel, gate metal or fixed charge, and the layer was put at the interface by hand. The potentials have no explicit long-range electrostatics. PET-MAD's energies favour large dipoles more than r²SCAN's do, so it probably exaggerates differences between layers. The slab's free faces can set its gap. The melt's height is fixed by an assumed volume for each oxide, which the added thickness mostly repeats.", "note": "This is one small glass. Its step scatters from glass to glass by 0.6 to 1.2 V, depending on the layer, so only the mean of many is a prediction. A state's shares are of its weight inside VASP's PAW spheres, and another division would give other shares.", "zero_of_the_shifts": "The blank only adds HfO₂ to HfO₂, which should shift nothing, yet its vacuum step lies 0.26 ± 0.05 V from that of the stack with no layer, for an unknown cause. So the zero of these shifts is unsure by about that much, and those from the blank were mostly more negative than the measured ones.", "threshold_shift_of_all_cells_V": {"mean": -1.198, "standard_error": 0.086, "cells": 127, "mean_from_the_stack_with_no_layer": -0.934}, "left_out_of_the_mean_because": "the gap was under 0.2 eV", "r2SCAN": {"vacuum_step_hafnia_less_silica_eV": 0.552, "slab_gap_eV": 0.032, "highest_filled_state_shares": {"O": 0.94, "Si": 0.0, "Hf": 0.03, "Ba": 0.01, "Eu": 0.02}, "lowest_empty_state_shares": {"O": 0.48, "Si": 0.52, "Hf": 0.0, "Ba": 0.0, "Eu": 0.0}, "threshold_shift_V": -2.077, "largest_force_left_eV_per_angstrom": 0.298, "dopants": {"Ba": {"effective_coordination_number": 5.09, "oxygen_bond_angstrom": 2.705, "share_of_its_oxygens_on_Si": 0.52, "share_of_its_oxygens_on_Hf": 0.55}, "Eu": {"effective_coordination_number": 6.41, "oxygen_bond_angstrom": 2.332, "share_of_its_oxygens_on_Si": 0.29, "share_of_its_oxygens_on_Hf": 0.86}}, "Si_O_Si_bridges": 40, "oxygens_on_one_Si": 15, "O_O_bonds": 0}, "structure_from_the_learned_potentials": {"cell_angstrom": [10.5, 10.5, 30.0], "elements": "O Si Si O O O Si O O O O Si O Si Si O Si Si O O O Si Si O O O O O O O O O Si O O O Si Si O O O Si O O O O Si O Si O Si O O O O Si O O Si Si O O Si Si O O Si O Si O O O Hf O O Hf O O Hf O O O Hf Hf Hf O O Hf O O Hf O O Hf O O O Hf O O O O O O Hf Hf O O O O O O O O O O O Hf Hf O O O O O O Hf Hf O O Hf O O Hf Hf Hf O O O O Hf O Hf Hf Hf Ba O O Eu O Ba Ba Ba O Ba O O O O Eu O Ba", "tags": "11011110011110101111101110110111100101000000001100000110011111001001000012212211222112212211122211111112211121121222122111212212221122222111122111111111111111111", "positions_angstrom": [[1.558, 2.604, 9.772], [1.311, 8.293, 9.643], [0.545, 3.571, 8.999], [0.079, 1.668, 13.016], [10.428, 4.454, 10.22], [8.271, 2.666, 11.989], [4.344, 3.314, 12.924], [4.433, 6.752, 5.412], [5.133, 9.379, 5.908], [0.106, 9.083, 10.364], [4.823, 5.512, 9.669], [10.233, 6.062, 10.546], [7.549, 2.069, 16.988], [8.955, 9.348, 7.049], [7.425, 8.771, 15.743], [5.259, 4.156, 5.468], [4.472, 8.605, 15.586], [8.716, 0.92, 16.971], [4.432, 7.505, 14.396], [4.818, 10.061, 10.504], [5.673, 3.091, 12.044], [8.358, 6.497, 8.302], [3.371, 9.711, 11.262], [6.616, 1.513, 10.175], [3.083, 2.632, 12.015], [4.256, 7.725, 7.849], [8.866, 6.528, 9.822], [10.296, 6.354, 12.101], [6.817, 6.023, 8.226], [4.548, 2.659, 14.378], [2.329, 0.404, 10.853], [8.247, 10.025, 16.344], [5.291, 0.805, 9.561], [9.848, 2.943, 8.025], [9.446, 10.3, 8.263], [5.908, 9.393, 15.367], [4.066, 5.213, 5.846], [2.771, 1.917, 10.571], [5.896, 3.523, 7.878], [5.955, 1.586, 5.953], [10.474, 4.151, 5.735], [6.244, 3.152, 6.332], [1.408, 8.662, 8.086], [2.59, 8.597, 5.845], [10.284, 9.016, 6.123], [8.441, 7.936, 7.622], [6.934, 2.828, 11.1], [9.587, 0.928, 10.64], [6.064, 0.06, 6.566], [7.864, 3.404, 6.146], [1.165, 8.214, 6.552], [2.559, 4.74, 5.398], [1.379, 4.453, 7.902], [7.956, 9.277, 10.348], [4.095, 1.923, 9.632], [1.242, 4.994, 6.35], [0.971, 6.608, 6.381], [1.008, 6.699, 9.719], [9.232, 1.307, 12.21], [9.257, 10.024, 9.888], [3.893, 4.869, 12.965], [7.052, 4.125, 10.112], [9.262, 3.897, 6.81], [3.867, 6.323, 8.639], [2.732, 8.434, 10.417], [5.434, 0.229, 8.066], [4.122, 8.143, 6.251], [3.09, 9.404, 15.947], [6.134, 4.733, 8.94], [9.126, 5.378, 7.452], [7.634, 10.082, 6.409], [3.843, 5.244, 7.445], [2.216, 4.594, 17.12], [5.568, 7.656, 22.785], [5.567, 10.379, 22.591], [3.47, 5.77, 14.722], [9.068, 7.655, 22.783], [7.32, 5.169, 24.546], [7.221, 2.4, 19.256], [2.142, 4.205, 15.017], [9.07, 10.379, 22.592], [0.317, 2.729, 24.596], [9.068, 3.876, 24.173], [9.141, 10.456, 20.511], [2.306, 5.269, 20.42], [3.817, 5.17, 24.546], [9.066, 2.405, 22.783], [5.944, 6.141, 17.314], [3.817, 7.978, 24.598], [7.317, 2.728, 24.602], [8.796, 4.957, 20.498], [4.372, 5.138, 16.337], [0.306, 1.169, 20.862], [9.069, 9.126, 24.175], [0.318, 7.978, 24.598], [0.319, 10.42, 24.549], [2.93, 8.943, 19.296], [9.961, 7.655, 19.409], [8.365, 8.803, 19.743], [8.936, 6.039, 18.824], [8.874, 0.83, 18.646], [7.282, 7.61, 16.857], [9.104, 3.339, 19.391], [0.317, 5.17, 24.546], [2.068, 3.876, 24.173], [2.44, 7.99, 17.571], [3.847, 6.404, 21.017], [5.642, 6.712, 19.158], [7.318, 10.418, 24.549], [6.014, 4.206, 18.484], [0.291, 6.128, 20.791], [9.07, 5.129, 22.589], [3.62, 1.006, 20.895], [2.069, 10.378, 22.592], [5.568, 5.13, 22.59], [5.568, 2.405, 22.786], [7.088, 3.771, 20.758], [5.568, 3.876, 24.173], [7.317, 6.541, 23.073], [2.049, 1.012, 18.769], [2.065, 6.58, 15.99], [0.32, 9.113, 20.561], [2.068, 2.404, 22.784], [7.345, 6.3, 21.041], [3.818, 2.729, 24.599], [3.818, 1.289, 23.074], [5.603, 5.19, 20.419], [7.318, 7.977, 24.6], [2.067, 5.129, 22.59], [2.068, 9.125, 24.174], [0.432, 8.117, 17.778], [6.955, 4.868, 16.078], [0.317, 6.54, 23.072], [5.569, 9.126, 24.175], [0.316, 1.29, 23.073], [2.067, 7.656, 22.782], [3.818, 10.42, 24.55], [3.412, 2.874, 17.229], [4.548, 7.745, 16.996], [1.986, 10.334, 20.401], [1.856, 3.706, 19.207], [7.317, 1.29, 23.075], [3.817, 6.541, 23.072], [3.633, 2.29, 19.242], [10.296, 8.854, 13.221], [7.436, 1.048, 20.855], [10.2, 1.319, 16.514], [5.64, 3.142, 16.388], [0.382, 4.033, 17.045], [2.18, 1.366, 15.27], [5.596, 9.126, 20.097], [9.279, 5.837, 16.218], [3.612, 9.534, 12.787], [6.498, 9.029, 12.441], [5.433, 1.566, 18.741], [2.426, 6.158, 18.563], [8.462, 0.1, 12.92], [8.192, 8.15, 14.472], [0.265, 2.351, 18.478], [3.96, 3.912, 20.451], [0.796, 4.005, 12.872]]}, "structure_after_r2SCAN": {"cell_angstrom": [10.5, 10.5, 30.0], "elements": "O Si Si O O O Si O O O O Si O Si Si O Si Si O O O Si Si O O O O O O O O O Si O O O Si Si O O O Si O O O O Si O Si O Si O O O O Si O O Si Si O O Si Si O O Si O Si O O O Hf O O Hf O O Hf O O O Hf Hf Hf O O Hf O O Hf O O Hf O O O Hf O O O O O O Hf Hf O O O O O O O O O O O Hf Hf O O O O O O Hf Hf O O Hf O O Hf Hf Hf O O O O Hf O Hf Hf Hf Ba O O Eu O Ba Ba Ba O Ba O O O O Eu O Ba", "tags": "11011110011110101111101110110111100101000000001100000110011111001001000012212211222112212211122211111112211121121222122111212212221122222111122111111111111111111", "positions_angstrom": [[1.597, 2.641, 9.748], [1.315, 8.276, 9.644], [0.545, 3.571, 8.999], [0.05, 1.528, 13.031], [10.432, 4.446, 10.21], [8.311, 2.648, 11.949], [4.355, 3.113, 12.998], [4.433, 6.752, 5.412], [5.133, 9.379, 5.908], [0.069, 9.006, 10.341], [4.795, 5.526, 9.678], [10.285, 6.049, 10.548], [7.577, 1.887, 17.103], [8.955, 9.348, 7.049], [7.28, 8.595, 15.787], [5.259, 4.156, 5.468], [4.308, 8.412, 15.659], [8.678, 0.685, 17.049], [4.148, 7.413, 14.396], [4.795, 10.077, 10.499], [5.69, 2.887, 12.104], [8.358, 6.497, 8.302], [3.336, 9.742, 11.24], [6.656, 1.495, 10.125], [3.086, 2.551, 12.01], [4.256, 7.725, 7.849], [8.926, 6.521, 9.799], [10.352, 6.324, 12.103], [6.817, 6.023, 8.226], [4.506, 2.355, 14.397], [2.308, 0.392, 10.697], [8.122, 9.842, 16.377], [5.305, 0.804, 9.56], [9.848, 2.943, 8.025], [9.446, 10.3, 8.263], [5.749, 9.196, 15.429], [4.066, 5.213, 5.846], [2.787, 1.915, 10.538], [5.896, 3.523, 7.878], [5.955, 1.586, 5.953], [10.474, 4.151, 5.735], [6.244, 3.152, 6.332], [1.408, 8.662, 8.086], [2.59, 8.597, 5.845], [10.284, 9.016, 6.123], [8.441, 7.936, 7.622], [6.931, 2.775, 11.112], [9.572, 0.854, 10.649], [6.064, 0.06, 6.566], [7.864, 3.404, 6.146], [1.165, 8.214, 6.552], [2.559, 4.74, 5.398], [1.379, 4.453, 7.902], [7.906, 9.228, 10.302], [4.128, 1.945, 9.618], [1.242, 4.994, 6.35], [0.971, 6.608, 6.381], [1.081, 6.66, 9.7], [9.202, 1.241, 12.206], [9.225, 9.968, 9.881], [4.023, 4.693, 13.097], [6.974, 4.117, 10.159], [9.262, 3.897, 6.81], [3.867, 6.323, 8.639], [2.748, 8.417, 10.409], [5.434, 0.229, 8.066], [4.122, 8.143, 6.251], [2.963, 9.218, 16.108], [6.134, 4.733, 8.94], [9.126, 5.378, 7.452], [7.634, 10.082, 6.409], [3.843, 5.244, 7.445], [2.193, 4.392, 17.216], [5.549, 7.411, 22.846], [5.548, 10.135, 22.653], [3.41, 5.577, 14.811], [9.048, 7.411, 22.845], [7.3, 4.925, 24.608], [7.211, 2.172, 19.367], [2.095, 4.038, 15.017], [9.051, 10.134, 22.653], [0.298, 2.484, 24.658], [9.049, 3.632, 24.234], [9.129, 10.225, 20.594], [2.292, 5.04, 20.518], [3.798, 4.926, 24.608], [9.047, 2.16, 22.845], [5.871, 5.941, 17.411], [3.798, 7.734, 24.66], [7.298, 2.483, 24.663], [8.749, 4.725, 20.59], [4.335, 4.921, 16.384], [0.294, 0.938, 20.927], [9.05, 8.881, 24.236], [0.299, 7.733, 24.659], [0.3, 10.176, 24.61], [2.894, 8.693, 19.413], [9.926, 7.427, 19.554], [8.345, 8.575, 19.864], [8.919, 5.818, 18.924], [8.852, 0.566, 18.717], [7.184, 7.417, 16.878], [9.068, 3.107, 19.496], [0.298, 4.926, 24.608], [2.049, 3.631, 24.234], [2.376, 7.747, 17.709], [3.827, 6.173, 21.091], [5.577, 6.532, 19.236], [7.298, 10.174, 24.61], [5.957, 4.067, 18.556], [0.265, 5.919, 20.878], [9.05, 4.885, 22.65], [3.615, 0.791, 20.963], [2.05, 10.134, 22.653], [5.549, 4.885, 22.652], [5.549, 2.16, 22.847], [7.039, 3.555, 20.81], [5.549, 3.632, 24.235], [7.298, 6.296, 23.134], [2.074, 0.764, 18.861], [2.004, 6.331, 16.126], [0.304, 8.904, 20.632], [2.049, 2.16, 22.845], [7.315, 6.07, 21.104], [3.799, 2.484, 24.66], [3.798, 1.045, 23.136], [5.564, 4.995, 20.493], [7.299, 7.733, 24.662], [2.048, 4.885, 22.651], [2.049, 8.881, 24.235], [0.384, 7.854, 17.899], [6.942, 4.678, 16.204], [0.298, 6.295, 23.133], [5.55, 8.882, 24.236], [0.297, 1.045, 23.135], [2.048, 7.412, 22.843], [3.799, 10.175, 24.611], [3.34, 2.659, 17.306], [4.451, 7.49, 17.017], [1.97, 10.106, 20.5], [1.844, 3.49, 19.3], [7.298, 1.046, 23.136], [3.798, 6.296, 23.134], [3.597, 2.078, 19.341], [10.145, 8.825, 13.384], [7.423, 0.828, 20.921], [10.174, 1.006, 16.55], [5.586, 2.876, 16.53], [0.38, 3.799, 17.111], [2.169, 1.17, 15.331], [5.571, 8.884, 20.264], [9.282, 5.63, 16.399], [3.536, 9.67, 12.78], [6.365, 9.083, 12.519], [5.405, 1.457, 18.767], [2.438, 5.921, 18.664], [8.355, 0.083, 12.908], [8.008, 8.053, 14.447], [0.249, 2.08, 18.569], [3.949, 3.708, 20.508], [0.706, 3.892, 12.929]]}, "run_times": ["melt and quench of 2 cells with the learned potential PET-MAD, 64 runs (161 atoms): 1,944 to 5,264 s each on 4 vCPUs (AMD EPYC, Intel Xeon).", "r²SCAN relaxation in VASP, 128 runs (161 atoms): 1,142 to 6,429 s each on 16 vCPUs (AMD EPYC, Intel Xeon).", "HSE06 single point in VASP, 4 runs (161 atoms): 1,401 to 2,580 s each on 16 vCPUs (AMD EPYC)."]}